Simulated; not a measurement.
{"formula": "V2Ir2Pd", "space_group": "P4/mbm", "property": "orbital make-up of the electronic states", "method": {"name": "r²SCAN, with Löwdin's projections of the states", "program": "our DFT code", "known_error": "In our tests on 61 crystals, our DFT code and VASP agreed within 0.05 eV on a centre and 1 point on a share nine times in ten, but another choice of orbitals often changes a share by 10 to 60% of itself, and typically moves a centre by 0.1 eV, or by 0.3 for an early metal's d and 0.7 for a metal's p."}, "notes": ["Our DFT code projects the states on free atoms' orbitals, made orthogonal by Löwdin's method, and our own script averages over energy, so counts and shares are approximate.", "A shell's centre is the mean energy of the middle 80% of its filled states, over all its element's atoms, and its marks are the means around their 10% and 90% points. Its count includes its share of the bonds, so a formally empty shell has one too.", "Energies are from the Fermi level, and states are counted down to −12 eV, or −17 for V 3d. A shell may have gaps between its marks, so its centre is a mean and needn't be a level. Weight in a distant band can pull a mark far out, and the centre too.", "Densities of states are of both spins, and are converged to about 5%, except beside narrow peaks and in dips. Those at the Fermi level are averaged over about 0.1 eV, so beside a steep edge they take in its tail.", "The rest of the states lies in shells that aren't named, such as most elements' outer s, or in no orbital, as between the atoms. Most metals' empty p shells aren't projected on, so their neighbours' counts and shares take in part of that weight.", "These states are calculated without spin–orbit coupling, which would split Ir 5d."], "structure": {"cell": {"a": 7.21, "c": 2.785}, "sites": [["V", "4g", 0.1628, 0.6628, 0], ["Ir", "4h", 0.3643, 0.8643, 0.5], ["Pd", "2b", 0, 0, 0.5]], "relaxed_in": "r²SCAN", "starting_structure": "a calculated one from the Alexandria database"}, "values": {"filled_shells": {"V 3d": {"electrons_per_atom": 3.8, "centre_eV": -2.45, "lower_mark_eV": -5.4, "upper_mark_eV": -0.4}, "Ir 5d": {"electrons_per_atom": 7.9, "centre_eV": -3.8, "lower_mark_eV": -5.7, "upper_mark_eV": -1.6}, "Pd 4d": {"electrons_per_atom": 9.3, "centre_eV": -2.9, "lower_mark_eV": -4.9, "upper_mark_eV": -1.2}}, "states_at_the_fermi_level_per_eV_per_atom": 0.76, "mean_states_per_eV_per_atom_in_ranges_from_the_fermi_level": {"−1.5 to 0 eV": 0.85, "−0.3 to 0 eV": 0.66, "0 to 0.3 eV": 0.81, "0 to 1.5 eV": 1.13}, "shares_at_the_fermi_level_percent": {"V 3d": 63, "Ir 5d": 16, "Pd 4d": 11, "the rest": 9}, "states_at_the_fermi_level_per_eV_per_atom_of_its_element": {"V 3d": 1.2, "Ir 5d": 0.31, "Pd 4d": 0.44}}, "ground_state": {"method": "r²SCAN", "program": "our DFT code", "energy_above_hull_meV_per_atom": 100, "magnetic_order": "none"}, "notes_on_the_results": {"notes": ["Within 1.5 eV of the Fermi level the density of states, per eV and atom and averaged over about 0.1 eV, is highest (1.92) at +1.35 eV. Within 1.5 eV of the Fermi level it is lowest (0.59) at −0.30 eV."]}, "run_times": {"this_property": ["Our DFT code, r²SCAN single point with density of states (10 atoms, 325 k-points, 1,863-point k-mesh for the density of states): 10 s on 16 vCPUs (AMD EPYC)."]}}